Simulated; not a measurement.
{"formula": "SrCaZnF6", "space_group": "P-31c", "property": "elastic stiffness", "method": {"name": "r²SCAN, from the stresses under strains of about 1% with the atoms relaxed, at 0 K", "program": "dft", "known_error": "In our tests of r²SCAN on semiconductors and insulators without moments, the bulk modulus was typically 6% from the measured one (167 crystals), and the shear modulus 4%, mostly too high (57)."}, "notes": ["The constants are the independent ones, in Voigt's notation, with x along a and y in the plane of a and b.", "The first three moduli are a polycrystal's, as Hill's means of Reuss's and Voigt's bounds, and they give the sound speeds and the Debye temperature. The hydrostatic bulk modulus is a single crystal's, in the limit of zero pressure. The minimum conductivity is Cahill's estimate of what vibrations alone would carry in the same solid fully disordered, at high temperature, and isn't the crystal's.", "An elastically stable crystal can still have unstable vibrations.", "The remaining notes are on the crystal's structure and ground state.", "The gap of a halide in r²SCAN is typically 25 to 35% too narrow, by our tests."], "structure": {"cell": {"a": 5.608, "c": 10.222}, "sites": [["Sr", "2b", 0, 0, 0], ["Ca", "2c", "1/3", "2/3", 0.25], ["Zn", "2d", "2/3", "1/3", 0.25], ["F", "12i", 0.028, 0.3667, 0.6395]], "relaxed_in": "r²SCAN", "starting_structure": "a calculated one from the Alexandria database"}, "values": {"bulk_modulus_GPa": 65.4, "shear_modulus_GPa": 24.1, "young_modulus_GPa": 64.4, "poisson_ratio": 0.34, "elastically_stable": true, "elastic_constants_GPa": {"C11": 106, "C12": 60.1, "C13": 54.5, "C33": 65.3, "C44": 37.7, "C15": 8.8}, "density_g_per_cm3": 3.66, "hydrostatic_bulk_modulus_GPa": 62.3, "bulk_modulus_bounds_GPa": [62.3, 68.5], "shear_modulus_bounds_GPa": [21.2, 27.0], "universal_anisotropy_index": 1.5, "bulk_over_shear_modulus": 2.71, "young_moduli_along_x_y_z_GPa": [54.2, 54.2, 29.6], "linear_compressibilities_along_x_y_z_per_TPa": [2.19, 2.19, 11.7], "longitudinal_sound_speed_km_per_s": 5.16, "transverse_sound_speed_km_per_s": 2.57, "mean_sound_speed_km_per_s": 2.88, "debye_temperature_K": 344, "minimum_lattice_thermal_conductivity_W_per_m_K": 0.92}, "ground_state": {"method": "r²SCAN", "program": "dft", "energy_above_hull_meV_per_atom": 72, "magnetic_order": "none"}, "run_times": {"this_property": ["r²SCAN relaxation in a fixed cell for the elastic constants, 5 runs (18 atoms, 75 k-points): from 8 s (3 steps) to 13 s (4 steps) on 16 vCPUs (AMD EPYC), summing to 56 s."]}}